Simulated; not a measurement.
{"formula": "Mg2GeS4", "space_group": "I-42m", "property": "spin–orbit splittings at the band edges", "method": {"name": "r²SCAN with spin–orbit coupling", "program": "dft", "known_error": "In our tests on 11 semiconductors with no atom heavier than tellurium, r²SCAN's split-off energies were typically 5% under the measured ones (in Carrier and Wei, arXiv:cond-mat/0403409), while its gaps are usually too narrow, and its spin splittings have had only one test against measurement (Sakano et al., arXiv:1205.3005)."}, "notes": ["The bands, and so the gap, were made self-consistent with spin–orbit coupling, with no atom moved.", "Coordinates of k are in the reciprocal axes of the conventional cell.", "The remaining notes are on the crystal's structure and ground state.", "The gap in r²SCAN is typically 20 to 30% too narrow, by our tests."], "caution": "The crystal's structure or ground state is in some doubt; see the notes after the results.", "values": {"r²SCAN_gap_without_the_coupling_eV": 3.28, "r²SCAN_gap_with_the_coupling_eV": 3.27, "valence_top_at": "near k = (0.54, 0.01, 0)", "conduction_bottom_at": "zone-boundary point k = (0, 0, 1)", "valence_spin_splitting_meV": 9, "conduction_spin_splitting_meV": 0, "conduction_spin_splitting_coefficient_α_eV_Å": "under 0.05"}, "structure": {"cell": {"a": 5.933, "c": 9.574}, "sites": [["Mg", "4d", 0, 0.5, 0.25], ["Ge", "2a", 0, 0, 0], ["S", "8i", 0.2275, 0.2275, 0.1175]], "relaxed_in": "r²SCAN", "starting_structure": "a calculated one from the Alexandria database"}, "ground_state": {"method": "r²SCAN", "program": "dft", "energy_above_hull_meV_per_atom": 58, "magnetic_order": "none"}, "notes_on_the_results": {"notes": ["Without the coupling, neither edge is a threefold level that lies clear of the other bands, so no split-off energy is given.", "Spins at the valence edge: the band's two branches lie 9.5 meV apart. The edge is a valley away from the k-points at which time reversal makes them meet, so it has no linear coefficient.", "Spins at the conduction edge: the band's two branches lie within 1 meV of each other. Near the zone-boundary point k = (0, 0, 1) they have no splitting that is linear in k, or one with a coefficient under 0.05 eV Å.", "The remaining notes are on the crystal's structure and ground state.", "The crystal lies 58 meV per atom above another structure of this formula, one from the Materials Project in space group Pnma."]}, "run_times": {"this_property": ["r²SCAN+SOC single point with band energies (7 atoms, 75 k-points, with a search for the band edges over many further k-points): 13 s on 16 vCPUs (AMD EPYC)."]}}